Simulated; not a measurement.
{"formula": "Hf2Ru3Al", "space_group": "P4/mmm", "property": "Mössbauer parameters", "of": {"nucleus": "99Ru"}, "method": {"name": "r²SCAN", "program": "dft", "known_error": "In our tests its isomer shifts missed 11 measured ones by 0.06 mm/s on average, of a range of 1.9."}, "notes": ["The parameters are for atoms at rest. Velocities are for the γ ray of 89.4 keV. The coupling is eQVzz, for the excited level's tabulated quadrupole moment Q of +231 mb (Stone, IAEA, INDC(NDS)-0833, 2021). A site's number counts its element's sites in the structure's order.", "The isomer shift is against Ru metal, from the density at the nucleus by a straight line that is fitted to the measured shifts of 11 sites. Four of those are complex ions, which we calculated in salts of our own choice. We haven't compared this nucleus's calculated couplings with measured ones.", "Spin–orbit coupling is left out, which can move the gradients at and beside Hf. In our tests it moved some heavy elements' by next to nothing, and Bi's in Bi₂Se₃ by over half."], "structure": {"cell": {"a": 3.174, "c": 9.347}, "sites": [["Hf", "2g", 0, 0, 0.1764], ["Ru", "1c", 0.5, 0.5, 0], ["Ru", "2h", 0.5, 0.5, 0.3451], ["Al", "1b", 0, 0, 0.5]], "relaxed_in": "r²SCAN", "starting_structure": "a calculated one from the Alexandria database"}, "values": {"sites": {"Ru1": {"isomer_shift_mm_per_s": -0.07, "quadrupole_coupling_mm_per_s": 0.1, "Vzz_1e21_V_per_m2": 1.31, "asymmetry": 0, "Vzz_axis": "along c"}, "Ru2": {"isomer_shift_mm_per_s": -0.3, "quadrupole_coupling_mm_per_s": -0.4, "Vzz_1e21_V_per_m2": -5.15, "asymmetry": 0, "Vzz_axis": "along c (towards a neighbouring Ru)"}}, "mean_isomer_shift_mm_per_s": -0.22}, "ground_state": {"method": "r²SCAN", "program": "dft", "energy_above_hull_meV_per_atom": 10, "magnetic_order": "none"}, "notes_on_the_results": {"notes": ["By Löwdin's projections, Ru1's d orbitals hold 7.42 electrons, and dxy + dx²−y² − (dxz + dyz)/2 − dz² is +0.02, with z along the axis of Vzz; Ru2's d orbitals hold 7.52 electrons, and dxy + dx²−y² − (dxz + dyz)/2 − dz² is −0.08, with z along the axis of Vzz. These counts move charge from anions to cations, so they compare only between sites with like neighbours, and to about 0.03 electron. A positive imbalance makes Vzz more positive, but uneven p orbitals, which aren't counted, often outweigh it."]}, "run_times": {"this_property": ["r²SCAN single point with electric field gradients (6 atoms, 3,888 k-points): 12 s on 16 vCPUs (AMD EPYC).", "r²SCAN single point with electric field gradients (6 atoms, 1,960 k-points): 22 s on 4 vCPUs (AMD EPYC).", "r²SCAN single point (6 atoms, 968 k-points): 18 s on 4 vCPUs (AMD EPYC).", "Together these used 5.9 vCPU-minutes."]}}